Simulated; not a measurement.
{"formula": "ScFe6P4", "space_group": "P-6m2", "property": "magnetic moments under pressure", "method": {"name": "r²SCAN, from cells of slightly less and more volume with the shape and atoms relaxed, at 0 K", "program": "dft", "known_error": "In our tests of r²SCAN on three strongly magnetic metals, the net moment's fall with pressure was within 12% of the measured one in two of them, but three times too small in YFe₂, and in 29 crystals whose d ln m/d ln V was 1 or more, another meta-GGA found no magnetic order in half, and typically differed by a factor of two in the rest."}, "notes": ["The remaining notes are on the crystal's structure and ground state.", "r²SCAN puts the magnetic metals Cr, Fe and Co too low in energy beside many of their compounds, so one that has been made can seem unstable, most of all where that element is among its competing phases.", "r²SCAN can give a metal moments that are too large, or that the real one lacks, and can choose the wrong order."], "caution": "The crystal's structure or ground state is in some doubt; see the notes after the results.", "structure": {"cell": {"a": 6.566, "c": 3.525}, "sites": [["Sc", "1a", 0, 0, 0], ["Fe", "3j", 0.5419, 0.4581, 0], ["Fe", "3k", 0.2032, 0.7968, 0.5], ["P", "1c", "1/3", "2/3", 0], ["P", "3k", 0.82, 0.18, 0.5]], "relaxed_in": "r²SCAN", "starting_structure": "a calculated one, made by putting other elements into a structure from the Materials Project or the Crystallography Open Database and relaxing it with the learned potential PET-OMat"}, "values": {"log_moment_slope_with_log_volume": 3.19, "hydrostatic_bulk_modulus_GPa": 131}, "ground_state": {"method": "r²SCAN", "program": "dft", "energy_above_hull_meV_per_atom": 27, "magnetic_order": "antiferromagnetic"}, "notes_on_the_results": {"notes": ["With 2% less and more volume (steps of 0.02 in ln V), and the shape and atoms relaxed, in the same magnetic order, the pressure changes by +2.74 and −2.50 GPa, which is a bulk modulus of 131 GPa. Each 1% of volume changes a by 0.35% and c by 0.31%.", "The integral of the spin density's size, which is 1.07 μB per atom, changes by −6.65% when squeezed and by +6.12% when stretched, so d ln m/d ln V is 3.19.", "The remaining notes are on the crystal's structure and ground state.", "In its magnetic order, a distortion strains the crystal by up to 0.3% and shifts atoms by up to 0.02 Å, which is averaged out in the structure that is given."]}, "run_times": {"this_property": ["r²SCAN relaxation in a fixed cell, 9 runs (22 atoms, 384 k-points, spin-polarised): from 74 s (2 steps) to 4.4 min (4 steps) on 16 vCPUs, summing to 22 min."]}}